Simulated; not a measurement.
{"formula": "Ag4CuSn3Se8", "space_group": "C2/m", "property": "Bader charges", "method": {"name": "r²SCAN, with Bader's analysis of the density", "program": "our DFT code", "known_error": "In our tests on over 100 crystals, our DFT code's and VASP's mean charges of an element differed by 0.01 e in the median, and by about 0.3 e at most, in perchlorates, where our DFT code's match a calculation with all the electrons."}, "notes": ["Sites are numbered by element in the order of the structure's list, and are given only where an element's atoms differ by 0.05 e or more.", "A Bader charge is not an oxidation state: in a salt it's usually smaller, and in an alloy it also counts how the atoms share the space.", "Our own script averages the atoms' charges, and gives any maximum of the density on a bond between two like atoms of a non-metal or metalloid to those atoms.", "Electrons between the atoms, as in an electride, count as an atom's unless the density has a maximum there.", "The values leave out spin–orbit coupling."], "caution": "The crystal's structure or ground state is in some doubt; see the notes after the results.", "values": {"mean_charges_e": {"Ag": 0.39, "Cu": 0.56, "Sn": 1.14, "Se": -0.69}, "charges_of_unlike_sites_e": {"Se1": -0.73, "Se2": -0.68, "Se3": -0.68}, "mean_basin_volumes_Å3": {"Ag": 19.4, "Cu": 13.3, "Sn": 19.3, "Se": 25.8}}, "structure": {"cell": {"a": 13.831, "b": 7.829, "c": 7.994, "beta": 124.83}, "sites": [["Ag", "2a", 0, 0, 0], ["Ag", "2b", 0, 0.5, 0], ["Ag", "4e", 0.25, 0.25, 0], ["Cu", "2c", 0, 0, 0.5], ["Sn", "2d", 0, 0.5, 0.5], ["Sn", "4f", 0.25, 0.25, 0.5], ["Se", "4i", 0.2495, 0, 0.2462], ["Se", "4i", 0.2734, 0, 0.7722], ["Se", "8j", -0.0006, 0.222, 0.7231]], "relaxed_in": "r²SCAN", "starting_structure": "a calculated one from the Alexandria database"}, "ground_state": {"method": "r²SCAN", "program": "our DFT code", "energy_above_hull_meV_per_atom": 35, "magnetic_order": "antiferromagnetic"}, "notes_on_the_results": {"notes": ["The remaining notes are on the crystal's structure and ground state.", "DFT often gives a metal weak moments that the real one lacks, so this one's may not be real."]}, "run_times": {"this_property": ["Our DFT code, r²SCAN single point with Bader charges (32 atoms, 288 k-points, spin-polarised): 11 min on 16 vCPUs (AMD EPYC)."]}}